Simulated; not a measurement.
{"formula": "Ag2PbCuBr6", "space_group": "P1", "property": "electric field gradients and quadrupole couplings", "method": {"name": "r²SCAN+U+rVV10 (U = 3 eV on Cu)", "program": "dft", "known_error": "In our tests on 74 crystals, none a known magnet or with a U, 83 quadrupole couplings lay typically 10% from the measured ones, but small ones can be far off, and in four salts with nearly degenerate d orbitals Fe's Mössbauer splittings were mostly 1.6 to 3 times too large."}, "notes": ["The gradients are for atoms at rest. Vzz is the tensor's principal value of largest size. A coupling is the size of eQVzz/h, for the isotope's tabulated quadrupole moment Q (Stone, IAEA, INDC(NDS)-0833, 2021). A site's number counts its element's sites in the structure's order.", "Spin–orbit coupling is left out, which can move the gradients at and beside Pb. In our tests it moved some heavy elements' by next to nothing, and Bi's in Bi₂Se₃ by over half.", "We haven't compared a gradient at Pb with measurement, so the known error doesn't cover it.", "The gradients are those of the magnetic state, whose order, uneven filling of the orbitals or slight distortion can give a site a gradient or an asymmetry that the structure's symmetry forbids. Where it makes a site's atoms differ, the largest is given. An NQR line leaves out the hyperfine field of that order, which would split it.", "The remaining notes are on the crystal's structure and ground state.", "r²SCAN+U+rVV10 can choose the wrong magnetic order, or give one to a crystal that really has none."], "caution": "Some of these results are doubtful; see the notes after them.", "structure": {"cell": {"a": 6.859, "b": 6.914, "c": 7.426, "alpha": 63.64, "beta": 89.77, "gamma": 63.72}, "sites": [["Ag", "1a", 0, 0, 0], ["Ag", "1a", 0.4991, -0.0016, 0.5328], ["Pb", "1a", 0.69, 0.6128, 0.082], ["Cu", "1a", 0.1789, 0.6225, 0.5662], ["Br", "1a", 0.1142, 0.4806, 0.3251], ["Br", "1a", 0.2558, 0.7849, 0.7857], ["Br", "1a", 0.3856, 0.8063, 0.3259], ["Br", "1a", 0.5838, 0.1444, 0.7907], ["Br", "1a", 0.7814, 0.0959, 0.2973], ["Br", "1a", 0.9484, 0.475, 0.7864]], "relaxed_in": "r²SCAN+U+rVV10 (U = 3 eV on Cu)", "starting_structure": "a calculated one from the Alexandria database"}, "values": {"sites": {"Ag1": {"Vzz_1e21_V_per_m2": -1.03, "asymmetry": 0.68}, "Ag2": {"Vzz_1e21_V_per_m2": 3.29, "asymmetry": 0.41}, "Pb": {"Vzz_1e21_V_per_m2": -7.02, "asymmetry": 0.44}, "Cu": {"Vzz_1e21_V_per_m2": -7.98, "asymmetry": 0.02, "Vzz_axis": "at 89° to its shortest bond (to Br)", "isotope": "63Cu", "quadrupole_coupling_size_MHz": 42.4, "highest_NQR_line_MHz": 21.2}, "Br1": {"Vzz_1e21_V_per_m2": -19.2, "asymmetry": 0.96, "isotope": "79Br", "quadrupole_coupling_size_MHz": 143, "highest_NQR_line_MHz": 81.7}, "Br2": {"Vzz_1e21_V_per_m2": 20.5, "asymmetry": 0.95, "isotope": "79Br", "quadrupole_coupling_size_MHz": 153, "highest_NQR_line_MHz": 87.2}, "Br3": {"Vzz_1e21_V_per_m2": -17.0, "asymmetry": 0.54, "isotope": "79Br", "quadrupole_coupling_size_MHz": 127, "highest_NQR_line_MHz": 66.4}, "Br4": {"Vzz_1e21_V_per_m2": -16.7, "asymmetry": 0.46, "isotope": "79Br", "quadrupole_coupling_size_MHz": 125, "highest_NQR_line_MHz": 64.4}, "Br5": {"Vzz_1e21_V_per_m2": -17.6, "asymmetry": 0.61, "isotope": "79Br", "quadrupole_coupling_size_MHz": 132, "highest_NQR_line_MHz": 69.8}, "Br6": {"Vzz_1e21_V_per_m2": 24.5, "asymmetry": 0.84, "isotope": "79Br", "quadrupole_coupling_size_MHz": 183, "highest_NQR_line_MHz": 102}}}, "ground_state": {"method": "r²SCAN+U+rVV10", "program": "dft", "energy_above_hull_meV_per_atom": 60, "magnetic_order": "ferromagnetic", "kind_of_order_is_decided_in_this_method": false}, "notes_on_the_results": {"notes": ["By Löwdin's projections, Cu's d orbitals hold 9.65 electrons, and dxy + dx²−y² − (dxz + dyz)/2 − dz² is −0.31, with z along the axis of Vzz. These counts move charge from anions to cations, so they compare only between sites with like neighbours, and to about 0.03 electron. A positive imbalance makes Vzz more positive, but uneven p orbitals, which aren't counted, often outweigh it.", "At Ag1, Ag2, Pb, Br1, Br2, Br3, Br4, Br5 and Br6, a coarser mesh of k-points may change the gradient by up to a quarter, or by 0.04 × 10²¹ V/m² where it is small.", "Where the asymmetry is near 1, Vzz's sign and axis say little.", "The remaining notes are on the crystal's structure and ground state.", "The magnetic order is undecided, since the lowest states are too close to rank with confidence.", "The electrons with a U may settle in several states, and this is the lowest that a search found in this cell.", "The crystal comes out as a metal with its U, which suits insulators: a U favours moments, and an order of charges or orbitals that would open a gap can be missed."]}, "run_times": {"this_property": ["r²SCAN+U+rVV10 single point with electric field gradients, 2 runs (10 atoms, spin-polarised): 5.8 min (720 k-points) and 18 min (1,584 k-points) on 16 vCPUs (Intel Xeon).", "r²SCAN+U+rVV10 single point (10 atoms, 392 k-points, spin-polarised): 3.5 min on 16 vCPUs (Intel Xeon).", "Together these used 7.2 vCPU-hours."]}}